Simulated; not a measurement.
{"material": "amorphous Si₇₃Ba₁₇Ge₁₀ oxide", "nominal_atomic_percent": {"Ba": 6.01, "Ge": 3.53, "O": 64.66, "Si": 25.8}, "how_its_cells_were_made": "The learned potential PET-MAD-S 1.6 cooled 6 melts of about 100 atoms (starting temperature 3700 to 4300 K) at 82 to 94 K/ps, with its pressure corrected to DFT's, to 45% of their starting temperature, and then to 300 K in a few ps. VASP, in r²SCAN+rVV10 without spin, then relaxed each glass's atoms and volume at 0 K. Springs kept the hot anions from pairing. So fast a quench leaves more disorder than a real glass has, and the composition may really crystallise or unmix.", "cell": "Number 1 of 6. One cell's values scatter about the glass's.", "atoms_in_the_cell": {"Ba": 6, "Ge": 4, "O": 66, "Si": 26}, "structure": {"method": "A learned potential's quench, last relaxed in r²SCAN+rVV10 by our DFT code.", "cubic_cell_side_angstrom": 11.612, "positions_angstrom": {"Ba": [[6.72, 3.1, 4.17], [10.45, 9.54, 7.72], [2.43, 9.83, 6.67], [4.85, 11.28, 2.99], [0.3, 0.95, 3.92], [2.41, 0.98, 8.97]], "Ge": [[10.0, 4.44, 2.48], [2.57, 6.39, 10.87], [9.58, 1.67, 0.69], [6.73, 6.86, 7.23]], "O": [[6.68, 10.59, 9.73], [6.91, 6.1, 5.65], [0.07, 0.01, 8.93], [11.5, 5.32, 2.39], [1.51, 0.99, 0.08], [8.15, 0.54, 0.49], [7.13, 9.18, 5.38], [2.67, 3.84, 5.53], [10.53, 0.41, 1.61], [9.46, 9.66, 0.88], [5.8, 1.72, 0.63], [10.01, 8.14, 9.66], [1.71, 5.66, 9.54], [9.78, 4.4, 6.85], [10.93, 4.44, 9.19], [1.46, 3.62, 7.85], [9.67, 8.93, 4.79], [0.51, 10.24, 0.53], [8.41, 5.95, 9.94], [8.3, 3.67, 8.84], [7.98, 10.21, 3.08], [8.02, 7.84, 2.09], [7.42, 8.2, 10.41], [6.73, 5.78, 3.14], [8.15, 2.2, 5.94], [5.14, 4.25, 1.24], [5.42, 8.0, 6.91], [0.51, 7.94, 4.25], [10.48, 1.64, 10.77], [0.12, 3.19, 5.52], [6.48, 6.34, 0.62], [8.13, 7.66, 7.91], [8.73, 11.23, 5.51], [1.9, 1.43, 6.4], [2.42, 4.99, 3.15], [9.06, 0.01, 9.13], [3.11, 10.16, 9.11], [6.39, 0.63, 4.83], [2.43, 6.49, 5.32], [4.44, 2.21, 2.77], [1.85, 5.86, 0.74], [6.76, 9.78, 0.76], [4.22, 5.87, 10.88], [0.78, 7.89, 6.87], [11.51, 5.75, 5.46], [6.31, 4.33, 10.51], [5.31, 7.77, 4.24], [4.64, 5.21, 4.58], [1.29, 3.33, 1.47], [8.79, 5.35, 1.66], [6.94, 1.5, 9.87], [2.45, 8.09, 10.7], [4.91, 8.95, 10.72], [4.49, 9.98, 5.28], [8.26, 2.92, 0.21], [6.37, 5.52, 8.27], [10.33, 2.12, 8.19], [1.37, 3.19, 10.39], [10.16, 2.78, 2.04], [11.11, 9.95, 2.89], [3.09, 10.48, 0.12], [2.15, 11.46, 2.4], [3.47, 2.63, 0.17], [7.03, 0.26, 7.46], [0.22, 10.39, 5.34], [9.64, 4.32, 4.21]], "Si": [[1.86, 2.55, 0.18], [1.82, 11.17, 0.88], [10.63, 4.42, 5.5], [9.81, 3.64, 8.28], [5.5, 5.21, 11.61], [6.45, 9.4, 10.79], [8.07, 9.4, 1.66], [8.37, 9.91, 4.65], [5.87, 6.28, 4.41], [3.01, 5.14, 4.65], [7.44, 0.21, 9.01], [0.92, 4.28, 9.24], [11.23, 9.29, 4.35], [10.43, 0.92, 9.31], [8.6, 7.51, 9.54], [3.38, 9.43, 10.49], [10.77, 10.44, 1.4], [0.88, 7.02, 5.56], [1.55, 2.97, 6.34], [7.54, 0.74, 5.95], [7.22, 1.73, 11.46], [7.36, 4.85, 9.4], [5.55, 8.84, 5.48], [1.38, 4.91, 1.93], [7.53, 6.34, 1.84], [4.67, 2.69, 1.29]]}}, "density": {"method": "The volume that VASP's r²SCAN+rVV10 gave after the learned potential's quench.", "known_error": "It was 4% from the measured density (root mean square) in 45 oxide glasses and dense films.", "g_per_cm3": 3.08}, "thermal_conductivity": {"method": "Calculated by the harmonic theory of Allen and Feldman, in r²SCAN+rVV10 without spin, by our plane-wave PAW DFT code. That relaxed the cell's atoms again at its volume, to 0.003 eV/Å, and found its force constants by perturbation theory, at 500 eV and Γ. They were interpolated to 4×4×4 wavevectors, with the long-ranged forces of the Born charges. A mode's diffusivity sums its couplings to the others by the heat flux, and we gave that sum's delta function a Gaussian's standard deviation of 1.3 meV, which is four spacings of the lower half of the modes. The modes have Bose–Einstein statistics, and the structure is frozen at every temperature. Anharmonicity, the long free paths of sound waves, any electrons' heat and a film's interfaces are left out.", "known_error": "It usually reads low, and it failed its check on films. For about 55 bulk oxide glasses at room temperature, it gave a median 0.8 of the measured value, and 0.65 to 1.1 for eight in ten. About a quarter of those were measured as diffusivities, which we multiplied by our own heat capacities. For 19 oxide and nitride films the median was 0.8 too, but that range was 0.5 to 1.6, and it predicted the changes between one laboratory's films no better than assuming none. In–Zn and In–Ga–Zn oxides read 0.45 to 0.75, and no oxide of Hf or Zr could be checked. Other temperatures are nearly unchecked, and the cold values can be much lower still, as Si₃N₄'s was at 100 K.", "cautions": ["Some of these results are doubtful; see the notes after them."], "at_300_k_w_per_m_k": 0.68, "along_x_y_and_z_at_300_k_w_per_m_k": [0.689, 0.628, 0.723], "by_temperature_w_per_m_k": {"100 K": 0.37, "150 K": 0.493, "200 K": 0.577, "250 K": 0.636, "300 K": 0.68, "400 K": 0.741, "500 K": 0.779, "600 K": 0.804}, "notes_on_the_results": {"cautions": ["In this cell, some interpolated modes away from Γ are imaginary, and are left out."]}}, "dielectric_response": {"method": "Perturbation theory in r²SCAN+rVV10 by our DFT code, on a shifted 2×2×2 mesh, with the ions' part from the harmonic modes at Γ. One soft mode can dominate that part in a cell.", "known_error": "These weren't themselves checked against measurements. In 356 oxide cells both constants were a median 2% above those of a method in VASP, whose static constant erred by about 25% against measured oxides. That one was 1.6 to 1.8 times too high for five of nine films with much La or Zr, and only 0.4 to 0.6 of the four highest measured constants, those of Nb₂O₅, SrTa₂O₆, LaLuO₃ and a bismuth borate.", "electronic_dielectric_constant": 2.41, "static_dielectric_constant": 6.18, "mean_born_charges_e": {"Ba": 2.55, "Ge": 3.3, "O": -1.69, "Si": 3.2}}, "run_times": ["r²SCAN+rVV10 relaxation, perturbation theory with a field and Allen–Feldman sums in our DFT code (102 atoms): 812 s on 16 vCPUs (AMD EPYC)."]}